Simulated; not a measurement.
{"formula": "SrAgBi2", "space_group": "P4/nmm", "property": "electric field gradients and quadrupole couplings", "method": {"name": "r²SCAN+rVV10", "program": "dft", "known_error": "In our tests on 74 crystals, 83 quadrupole couplings of various elements lay typically 10% from the measured ones, and within 25% four times in five, though small ones can be far off."}, "notes": ["The gradients are for atoms at rest. Vzz is the tensor's principal value of largest size. A coupling is the size of eQVzz/h, for the isotope's tabulated quadrupole moment Q (Stone, IAEA, INDC(NDS)-0833, 2021, and for Bi arXiv:2503.19488). A site's number counts its element's sites in the structure's order. The gradients are calculated with harder PAW data than usual, which can change the gradients at elements other than Bi by about a tenth.", "Spin–orbit coupling is left out, which can move the gradients at and beside Bi. In our tests it moved some heavy elements' by next to nothing, and Bi's in Bi₂Se₃ by over half."], "caution": "Some of these results are doubtful; see the notes after them.", "values": {"sites": {"Sr": {"Vzz_1e21_V_per_m2": 0.55, "asymmetry": 0.0, "isotope": "87Sr", "quadrupole_coupling_size_MHz": 4.02, "highest_NQR_line_MHz": 0.671}, "Ag": {"Vzz_1e21_V_per_m2": 0.95, "asymmetry": 0.0}, "Bi1": {"Vzz_1e21_V_per_m2": -77.1, "asymmetry": 0.0, "Vzz_axis": "along c", "isotope": "209Bi", "quadrupole_coupling_size_MHz": 787, "highest_NQR_line_MHz": 131}, "Bi2": {"Vzz_1e21_V_per_m2": 40.0, "asymmetry": 0.0, "Vzz_axis": "along c", "isotope": "209Bi", "quadrupole_coupling_size_MHz": 408, "highest_NQR_line_MHz": 68.1}}}, "structure": {"origin_choice": 2, "cell": {"a": 4.68, "c": 10.6}, "sites": [["Sr", "2c", 0.25, 0.25, 0.2437], ["Ag", "2a", 0.75, 0.25, 0], ["Bi", "2b", 0.75, 0.25, 0.5], ["Bi", "2c", 0.25, 0.25, 0.8355]], "relaxed_in": "r²SCAN+rVV10", "starting_structure": "a calculated one from the Alexandria database"}, "ground_state": {"method": "r²SCAN+rVV10", "program": "dft", "energy_above_hull_meV_per_atom": 52, "magnetic_order": "none"}, "notes_on_the_results": {"notes": ["By Löwdin's projections, Bi1's p orbital along the axis of Vzz holds 1.33 electrons, and the two across it 0.97 each on average; Bi2's p orbital along the axis of Vzz holds 1.14 electrons, and the two across it 1.29 each on average. These counts move charge from anions to cations, so they compare only between sites with like neighbours, and to about 0.03 electron. In our tests such counts followed large changes of a gradient, but not always those of about 10%.", "At Sr and Ag, a coarser mesh of k-points may change the gradient by up to a quarter, or by 0.04 × 10²¹ V/m² where it is small."]}, "run_times": {"this_property": ["r²SCAN+rVV10 single point with electric field gradients, 2 runs (8 atoms, 800 eV cutoff): 29 s (784 k-points) and 39 s (1,690 k-points) on 16 vCPUs (AMD EPYC).", "r²SCAN+rVV10 single point (8 atoms, 384 k-points): 23 s on 4 vCPUs (AMD EPYC).", "Together these used 20 vCPU-minutes."]}}